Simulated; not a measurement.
{"formula": "C9H7BN10", "space_group": "P-1", "property": "Bader charges", "method": {"name": "r²SCAN+rVV10, with Bader's analysis of the density", "program": "our DFT code", "known_error": "In our tests on over 100 crystals, our DFT code's and VASP's mean charges of an element differed by 0.01 e in the median, and by about 0.3 e at most, in perchlorates, where our DFT code's match a calculation with all the electrons."}, "notes": ["Sites are numbered by element in the order of the structure's list, and are given only where an element's atoms differ by 0.05 e or more.", "A Bader charge is not an oxidation state: in a salt it's usually smaller, and in an alloy it also counts how the atoms share the space.", "Our own script averages the atoms' charges, and gives any maximum of the density on a bond between two like atoms of a non-metal or metalloid to those atoms.", "The remaining notes are on the crystal's structure and ground state.", "In a crystal of molecules, the gap in r²SCAN+rVV10 was typically 35 to 45% narrower than by G₀W₀ in our tests."], "structure": {"cell": {"a": 7.05, "b": 8.084, "c": 11.448, "alpha": 104.58, "beta": 96.15, "gamma": 112.56}, "sites": [["C", "2i", 0.2218, 0.4037, 0.1055], ["C", "2i", 0.2286, 0.2269, 0.0677], ["C", "2i", 0.2326, 0.5018, 0.0228], ["C", "2i", 0.2432, 0.1487, 0.9494], ["C", "2i", 0.2467, 0.4264, 0.9003], ["C", "2i", 0.2507, 0.246, 0.8626], ["C", "2i", 0.2549, 0.5254, 0.8148], ["C", "2i", 0.2694, 0.4484, 0.6968], ["C", "2i", 0.2715, 0.2713, 0.664], ["H", "2i", 0.2098, 0.4624, 0.1991], ["H", "2i", 0.223, 0.1496, 0.1329], ["H", "2i", 0.2274, 0.6381, 0.0488], ["H", "2i", 0.2479, 0.0127, 0.9234], ["H", "2i", 0.2507, 0.6622, 0.8427], ["H", "2i", 0.2805, 0.5208, 0.6284], ["H", "2i", 0.2825, 0.2061, 0.5719], ["B", "2i", 0.2535, 0.9643, 0.6919], ["N", "2i", 0.0606, 0.8153, 0.7137], ["N", "2i", 0.1169, 0.2248, 0.3396], ["N", "2i", 0.2095, 0.8654, 0.2435], ["N", "2i", 0.2463, 0.6478, 0.4277], ["N", "2i", 0.2508, 0.7819, 0.4927], ["N", "2i", 0.2547, 0.9296, 0.5542], ["N", "2i", 0.2602, 0.1713, 0.7418], ["N", "2i", 0.2899, 0.2739, 0.3835], ["N", "2i", 0.3806, 0.9485, 0.2417], ["N", "2i", 0.4432, 0.9573, 0.7664]], "relaxed_in": "r²SCAN+rVV10", "starting_structure": "a measured one from the Crystallography Open Database"}, "values": {"mean_charges_e": {"C": 0.1, "H": 0.1, "B": 2.31, "N": -0.39}, "charges_of_unlike_sites_e": {"C1": -0.02, "C2": -0.02, "C3": -0.03, "C4": -0.01, "C5": 0.02, "C6": 0.43, "C7": -0.01, "C8": 0.03, "C9": 0.51, "H1": 0.09, "H2": 0.07, "H3": 0.07, "H4": 0.09, "H5": 0.11, "H6": 0.11, "H7": 0.16, "N1": -0.65, "N2": -0.19, "N3": 0.03, "N4": 0.04, "N5": -0.19, "N6": -0.66, "N7": -1.51, "N8": 0.05, "N9": -0.2, "N10": -0.63}, "mean_basin_volumes_Å3": {"C": 10.4, "H": 6.0, "B": 1.5, "N": 14.3}}, "ground_state": {"method": "r²SCAN+rVV10", "program": "our DFT code", "energy_above_hull_meV_per_atom": 383, "magnetic_order": "none"}, "notes_on_the_results": {"notes": ["The remaining notes are on the crystal's structure and ground state.", "Its volume ends 5% smaller than in the measured structure from which it began. The calculation leaves out thermal and zero-point expansion."]}, "run_times": {"this_property": ["Our DFT code, r²SCAN+rVV10 single point with Bader charges (54 atoms, 90 k-points): 32 s on 16 vCPUs (AMD EPYC)."]}}